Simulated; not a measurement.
{"fragment": "SiBrI3", "formula": "SiBrI3", "face": "Mo₅Si₃(110)", "about": "Part of a network of reactions for the thermal atomic layer deposition of Mo5Si3 on itself. The slab was cut from the crystal at rev-vdW-DF2's lattice (a = 9.661, c = 4.905 Å), and is 6.8 Å thick, with its lowest 39% of atoms held and Si outermost. In rev-vdW-DF2 it had the lowest surface energy of 18 endings of 3 low-index faces that aren't polar, each in its smallest cell, at chemical potentials midway between those of the film's equilibria with its two neighbouring solids. In rev-vdW-DF2's tests of this slab with Cl, CO and an adatom, a finer k-mesh than the energies' moved an energy of adsorption by up to 0.01 eV (0.7%), a wider cell (where the site was the same) by 0.010 eV (0.5%), and more held layers by 0.11 eV (5.8%), where the percentages are of those energies' mean size.", "method": "Plane-wave PAW DFT. rev-vdW-DF2 made the structures and vibrations, from starts that learned potentials proposed, and r²SCAN+rVV10, optB88-vdW and RPBE are single points on those structures. optB88-vdW is close kin to rev-vdW-DF2, so their agreement shows little, and RPBE has no dispersion, so it binds large fragments too weakly. A star marks what is adsorbed. Each fragment is alone in its cell on a clean face, where a film that grows is crowded and rough. Energies are electronic, with no zero-point energy unless they say so. The slab is Mo30Si24, with its lowest 21 atoms held, in a cell of 1.01 nm² by 22.5 Å, with a dipole correction. Its k-mesh is 2×2 shifted for structures and 3×3 for energies, which are extrapolated from a Gaussian smearing of 0.2 eV. Each energy had a search for lower electronic states. rev-vdW-DF2's also tested for a magnet, and the other methods have spin only where it found one. Free molecules and solids were relaxed in rev-vdW-DF2 too, in cells and meshes of their own, and each method has one cutoff for them and the slab. Atoms count as bonded within 1.22 times the sum of their covalent radii plus 0.1 Å, and hollows of different stacking aren't told apart. Wavenumbers are with the slab held still, so by the reduced mass the stretch of a bond to one of its atoms is too low, by up to about half where that atom is much the lighter.", "search": "The learned potential PET-MAD relaxed 112 starts, which were made by bringing the free molecule down onto the face, and as that could put its centre on the slab, 72 more that were docked. It then tried 96 changes to the lowest. Another learned potential relaxed 144 more starts. DFT relaxed 3 of the proposed structures.", "known_errors": ["Against 9 binding energies of H, O and small molecules on Ru, Rh and Ir, derived from measurements, the mean absolute error was 0.33 eV (29% of the mean size) in rev-vdW-DF2, 0.49 (43%) in r²SCAN+rVV10, 0.33 (29%) in optB88-vdW and 0.29 (25%) in RPBE. In rev-vdW-DF2, all of them were too strong. RPBE's error is mostly that of NH₃ and two alkanes, which it binds too weakly or not at all. In rev-vdW-DF2, 7 differences between them of over 0.2 eV (0.61 on average) were 25% off, and 100% had the right sign. So rev-vdW-DF2 missed our pass mark (0.2 eV and 25%, with differences under 50% off and 85% right in sign). Trends between faces are barely tested. No measured case had a halogen, a precursor or a large ligand, or was on Mo or a compound.", "A random 75 early fragments were searched again, about three times as hard and from another seed. In rev-vdW-DF2 that found a state over 0.1 eV lower (3% of a mean formation energy) in 6 of them, by at most 0.8 eV. The larger ones among them had had about 50 to 65 starts on PET-MAD, where later ones have 112."], "adsorption_energy_eV": {"reaction": "SiBrI3(g) → SiBrI3*", "rev-vdW-DF2": -2.6, "r²SCAN+rVV10": -2.53, "optB88-vdW": -2.56, "RPBE": -0.68, "range": "1.92 eV, 92% of their mean size (0.07 eV without RPBE)", "signs": "agree"}, "formation_energy_eV": {"reaction": "HBr(g) + SiH4(g) + 3 HI(g) → SiBrI3* + 4 H2(g)", "rev-vdW-DF2": -5.34, "r²SCAN+rVV10": -5.37, "optB88-vdW": -5.37, "RPBE": -3.07, "range": "2.30 eV, 48% of their mean size (0.03 eV without RPBE)", "signs": "agree"}, "desorption": {"about": "Whole, by detailed balance with an ideal gas, assuming that every collision sticks with no barrier, on 15 sites a nm². It may react sooner. The adsorbate's atoms vibrate harmonically on a rigid slab, with imaginary modes and those under 50 cm⁻¹ raised to that, which understates the entropy of what is loosely bound.", "°C": [200, 300, 400], "rev-vdW-DF2_zero_point_change_on_adsorbing_eV": 0.0, "free_energy_of_adsorption_at_10_Pa_eV": {"rev-vdW-DF2": [-1.2, -0.92, -0.64], "r²SCAN+rVV10": [-1.13, -0.85, -0.57], "optB88-vdW": [-1.15, -0.87, -0.6], "RPBE": [0.73, 1.0, 1.28]}, "log10_rate_constant_per_s": {"rev-vdW-DF2": [-9.2, -4.5, -1.3], "r²SCAN+rVV10": [-8.4, -3.9, -0.8], "optB88-vdW": [-8.7, -4.2, -1.0], "RPBE": [11.3, 12.4, 13.1], "range": [20.5, 16.9, 14.4], "range_without_RPBE": [0.8, 0.6, 0.5]}}, "in_rev-vdW-DF2": {"bonded": "Si to 1 Si; I to 2 Mo (×2)", "bonds_to_the_slab_Å": {"Si2–Si(s)": [2.59], "I3–Mo(s)": [2.81, 2.81], "I5–Mo(s)": [2.81, 2.81]}, "own_bonds_Å": {"Br1–Si2": 2.31, "Si2–I3": 2.8, "Si2–I4": 2.57, "Si2–I5": 2.8}, "bader_charge_e": -0.57, "bader_charges_e": {"Br1": -0.61, "Si2": 0.97, "I3": -0.28, "I4": -0.38, "I5": -0.28}, "work_function_eV": {"clean": 4.92, "with_it": 4.8}, "d_band_centre_of_the_bonded_atoms_when_clean_eV": -0.32, "largest_move_of_a_slab_atom_Å": 0.15, "wavenumbers_cm-1": "27 39 49 53 63 81 92 94 95 104 126 126 199 300 349", "poses_and_their_eV_above_it_on_the_structures_mesh": [["Si to 1 Si; I to 2 Mo (×2)", 0.0], ["Br to 2 Mo; Si to 1 Si; I to 2 Mo", 0.08]], "structure_Å": "Br1 0.00 0.00 3.14; Si2 -1.26 -1.36 1.75; I3 0.79 -3.25 1.51; I4 -2.71 -2.92 3.19; I5 -3.30 0.55 1.51; Si(s) -1.25 -1.35 -0.84; Mo(s) 1.49 -2.04 -0.93; Mo(s) -0.35 -4.03 -0.93; Mo(s) -2.14 1.33 -0.93; Mo(s) -3.99 -0.65 -0.93"}, "run_times": ["a search for a fragment's poses with the learned potential PET-MAD (59 atoms): 936 s on 16 vCPUs (Intel Xeon).", "relaxations with a learned potential, and not DFT (59 atoms): 19 s on one shared H100.", "rev-vdW-DF2 relaxation of a slab, 4 runs (54 to 59 atoms): 20 to 85 s each on 16 vCPUs (AMD EPYC, Intel Xeon).", "rev-vdW-DF2 single point on a slab, with a search for lower electronic states, 4 runs (54 to 59 atoms): 14 to 272 s each on 16 vCPUs (AMD EPYC, Intel Xeon).", "r²SCAN+rVV10 single point on a slab, with a search for lower electronic states, 2 runs (54 to 59 atoms): 105 to 135 s each on 16 vCPUs (Intel Xeon).", "optB88-vdW single point on a slab, with a search for lower electronic states, 2 runs (54 to 59 atoms): 19 to 113 s each on 16 vCPUs (AMD EPYC, Intel Xeon).", "RPBE single point on a slab, with a search for lower electronic states, 2 runs (54 to 59 atoms): 16 to 20 s each on 16 vCPUs (AMD EPYC).", "rev-vdW-DF2 force constants of an adsorbate by finite differences in the DFT code (59 atoms): 407 s on 16 vCPUs (Intel Xeon)."]}